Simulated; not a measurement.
{"formula": "Bi2I4O13", "space_group": "P2_12_12_1", "property": "relaxed structure and ground state", "method": {"name": "BEEF-vdW", "program": "VASP 6.6.1", "in_general": "The crystal is relaxed with density functional theory in VASP, a plane-wave PAW code, using BEEF-vdW, a nonlocal van der Waals functional that was trained on molecules, solids and surfaces, with spin. DFT starts from a learned potential's guess (PET-MAD or PET-OMat) where that lies near the starting structure, and from the starting structure too where the guess goes far. A few collinear magnetic orders are tried wherever a moment survives, and the relaxation keeps the starting symmetry unless such an order lowers it. All this is at 0 K, for perfectly ordered crystals, without zero-point energy, spin–orbit coupling or a Hubbard U. VASP gives the energies, forces and stresses, and our own optimiser moves the atoms and the cell, with the stress corrected for the finite cutoff.", "caveats": ["Spin–orbit coupling, which is left out, may narrow this gap. In our tests on 266 insulators with bismuth, pooled over methods from PBE and r²SCAN to hybrids and G₀W₀, it took 0.45 eV off the gap in the median, and up to 1.7."]}, "structure": {"cell": {"a": 5.977, "b": 12.611, "c": 17.33}, "sites": [["Bi", "4a", 0.2016, 0.1516, 0.1733], ["Bi", "4a", 0.2298, 0.5163, 0.2041], ["I", "4a", 0.0495, 0.1385, 0.9703], ["I", "4a", 0.1058, 0.5475, 0.9241], ["I", "4a", 0.1753, 0.8318, 0.2392], ["I", "4a", 0.2439, 0.8329, 0.9058], ["O", "4a", 0.0263, 0.0703, 0.395], ["O", "4a", 0.0485, 0.5071, 0.5579], ["O", "4a", 0.0451, 0.6312, 0.4261], ["O", "4a", 0.0634, 0.1664, 0.5611], ["O", "4a", 0.0702, 0.5317, 0.8185], ["O", "4a", 0.0981, 0.945, 0.5524], ["O", "4a", 0.0895, 0.3337, 0.2019], ["O", "4a", 0.0983, 0.8474, 0.8122], ["O", "4a", 0.1014, 0.2896, 0.388], ["O", "4a", 0.0795, 0.9855, 0.2225], ["O", "4a", 0.1219, 0.1476, 0.8153], ["O", "4a", 0.1317, 0.6706, 0.2637], ["O", "4a", 0.1901, 0.7172, 0.5599]], "relaxed_in": "BEEF-vdW", "starting_structure": "a measured one from the Crystallography Open Database", "before_relaxation": {"space_group": "P2_12_12_1", "cell": {"a": 5.683, "b": 12.394, "c": 16.849}, "sites": [["Bi", "4a", 0.216, 0.1559, 0.175], ["Bi", "4a", 0.2277, 0.5123, 0.2027], ["I", "4a", 0.0604, 0.1405, 0.97], ["I", "4a", 0.1202, 0.547, 0.9276], ["I", "4a", 0.1887, 0.8279, 0.2353], ["I", "4a", 0.236, 0.8325, 0.9115], ["O", "4a", 0.0286, 0.0683, 0.3987], ["O", "4a", 0.0369, 0.5066, 0.5579], ["O", "4a", 0.0416, 0.632, 0.4238], ["O", "4a", 0.0634, 0.1642, 0.5576], ["O", "4a", 0.0818, 0.537, 0.8196], ["O", "4a", 0.0861, 0.9418, 0.5498], ["O", "4a", 0.0867, 0.3312, 0.2025], ["O", "4a", 0.0867, 0.8439, 0.8164], ["O", "4a", 0.0963, 0.2881, 0.3918], ["O", "4a", 0.0968, 0.9816, 0.2249], ["O", "4a", 0.1012, 0.1552, 0.8149], ["O", "4a", 0.1296, 0.6646, 0.2623], ["O", "4a", 0.1964, 0.7158, 0.5593]]}}, "values": {"volume_Å3_per_atom": 17.19, "density_g_per_cm3": 5.76, "formation_energy_eV_per_atom": -0.59, "band_gap_eV": 3.32, "least_direct_gap_eV": 3.32, "magnetic_order": "none"}, "measured": ["Measured at 163 K: a = 5.683 Å, b = 12.394 Å and c = 16.849 Å (Cao et al., Inorganic Chemistry, 2011; COD 4327180). The relaxed volume is 10.1% larger. In the measured cell, the relaxed fractional coordinates put every atom within 0.16 Å of its measured place."], "notes_on_the_results": {"notes": ["Relaxed Bi₂I₄O₁₃: space group P2_12_12_1, 76 atoms in the primitive cell, 17.19 Å³ per atom, 5.76 g/cm³", "Neighbours: Bi1 has 7 O at 2.28 to 2.70 Å [1 more O at 3.20 Å]. Bi2 has 7 O (5 at 2.28 to 2.45 and 2 at 2.81 to 2.87 Å) [1 more O at 3.14 Å]. I1, I2 and I4 have 3 O at 1.82 to 1.88 Å [IO₃ trigonal pyramid]. I3 has 4 O at 1.81 to 2.09 Å. O1, O3 and O5 have 1 I at 1.85 to 1.88 Å and 1 Bi at 2.28 to 2.40 Å (I–O–Bi 121 to 142°). O2, O6 and O13 have 1 I at 1.82 Å and 1 Bi at 2.65 to 2.87 Å (I–O–Bi 116 to 138°). O4, O9 and O11 have 1 I at 1.81 to 1.83 Å. O7, O10 and O12 have 1 I at 1.88 to 2.09 Å and 2 Bi at 2.28 to 2.45 Å. O8 has 1 I at 1.85 Å and 2 Bi at 2.69 and 2.81 Å. The shortest Bi–Bi distance is 3.75 Å.", "Formation energy: −0.590 eV per atom, from rhombohedral Bi (space group R-3m), solid I₂ (space group Cmce) and O₂ molecules.", "Magnetism: no moments survive from a start with parallel spins.", "Band gap (BEEF-vdW): 3.32 eV, direct, at Γ. Spin–orbit coupling, which is left out, may narrow this gap. In our tests on 266 insulators with bismuth, pooled over methods from PBE and r²SCAN to hybrids and G₀W₀, it took 0.45 eV off the gap in the median, and up to 1.7."]}, "run_times": {"this_calculation": ["The learned potential PET-MAD, first guess at the structure, which DFT may not use (76 atoms): 23 s on 4 vCPUs (AMD EPYC).", "VASP, BEEF-vdW single point (76 atoms, 6 k-points, spin-polarised, light settings): 15 min on 32 vCPUs (AMD EPYC).", "The learned potential PET-OMat, finite-difference Hessian to precondition DFT's relaxation, 2 runs (76 atoms): 43 to 47 s each on 4 vCPUs (AMD EPYC).", "VASP, BEEF-vdW relaxation, 2 runs (76 atoms): 88 min (6 k-points, 7 steps) and 1.7 h (16 k-points, 3 steps) on 32 vCPUs (AMD EPYC).", "VASP, BEEF-vdW single point with band energies (76 atoms, 8 k-points, bands at 43 k-points): 2.2 h on 32 vCPUs (AMD EPYC).", "Together these used 181 vCPU-hours."]}}